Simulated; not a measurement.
{"formula": "SrLaB12", "space_group": "P4/mmm", "property": "Bader charges", "method": {"name": "r²SCAN, with Bader's analysis of the density", "program": "our DFT code", "known_error": "In our tests on over 100 crystals, our DFT code's and VASP's mean charges of an element differed by 0.01 e in the median, and by about 0.3 e at most, in perchlorates, where our DFT code's match a calculation with all the electrons."}, "notes": ["Sites are numbered by element in the order of the structure's list, and are given only where an element's atoms differ by 0.05 e or more.", "A Bader charge is not an oxidation state: in a salt it's usually smaller, and in an alloy it also counts how the atoms share the space.", "Our own script averages the atoms' charges, and gives any maximum of the density on a bond between two like atoms of a non-metal or metalloid to those atoms.", "Electrons between the atoms, as in an electride, count as an atom's unless the density has a maximum there."], "structure": {"cell": {"a": 4.166, "c": 8.34}, "sites": [["Sr", "1a", 0, 0, 0], ["La", "1b", 0, 0, 0.5], ["B", "2h", 0.5, 0.5, 0.1013], ["B", "2h", 0.5, 0.5, 0.3997], ["B", "8t", 0.2015, 0.5, 0.2507]], "relaxed_in": "r²SCAN", "starting_structure": "a calculated one from the Materials Project"}, "values": {"mean_charges_e": {"Sr": 1.51, "La": 1.8, "B": -0.28}, "charges_of_unlike_sites_e": {"B1": -0.22, "B2": -0.33, "B3": -0.28}, "mean_basin_volumes_Å3": {"Sr": 16.6, "La": 19.8, "B": 9.0}}, "ground_state": {"method": "r²SCAN", "program": "our DFT code", "energy_above_hull_meV_per_atom": 0, "magnetic_order": "none"}, "run_times": {"this_property": ["Our DFT code, r²SCAN single point with Bader charges (14 atoms, 576 k-points): 22 s on 4 vCPUs (AMD EPYC)."]}}